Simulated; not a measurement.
{"formula": "Tl2TeI6", "space_group": "P2_1/c", "property": "relaxed structure and ground state", "method": {"name": "LDA", "program": "dft", "in_general": "The crystal is relaxed with density functional theory in a plane-wave PAW code, using LDA, the local density approximation, with spin. DFT starts from a learned potential's guess (PET-MAD or PET-OMat) where that lies near the starting structure, and from the starting structure too where the guess goes far. A few collinear magnetic orders are tried wherever a moment survives, and the relaxation keeps the starting symmetry unless such an order lowers it. All this is at 0 K, for perfectly ordered crystals, without zero-point energy, spin–orbit coupling, a Hubbard U or long-range dispersion forces.", "caveats": ["Spin–orbit coupling, which is left out, may narrow this gap. In our tests on 202 insulators with thallium, pooled over methods from PBE and r²SCAN to hybrids and G₀W₀, it took 0.15 eV off the gap in the median, and up to 1.0.", "Its PAW files were made for PBE, and in tests two programs' LDA formation energies typically differed by 0.01 eV per atom, and by 0.02 in oxides."]}, "values": {"volume_Å3_per_atom": 36.59, "density_g_per_cm3": 6.54, "formation_energy_eV_per_atom": -0.329, "band_gap_eV": 1.25, "least_direct_gap_eV": 1.35, "magnetic_order": "none"}, "structure": {"cell": {"a": 7.421, "b": 8.183, "c": 13.064, "beta": 123.87}, "sites": [["Tl", "4e", 0.2908, 0.1024, 0.7533], ["Te", "2a", 0, 0, 0], ["I", "4e", 0.1653, 0.0059, 0.2621], ["I", "4e", 0.2277, 0.689, 0.0415], ["I", "4e", 0.3724, 0.1919, 0.0462]], "relaxed_in": "LDA", "starting_structure": "a measured one from the Crystallography Open Database", "before_relaxation": {"space_group": "P2_1/c", "cell": {"a": 7.765, "b": 8.174, "c": 13.756, "beta": 124.2}, "sites": [["Tl", "4e", 0.2902, 0.0815, 0.7551], ["Te", "2a", 0, 0, 0], ["I", "4e", 0.1817, 0.0024, 0.2526], ["I", "4e", 0.2366, 0.7084, 0.025], ["I", "4e", 0.3555, 0.1926, 0.0439]]}}, "measured": ["Measured at an unlisted temperature: a = 7.765 Å, b = 8.174 Å, c = 13.756 Å and β = 124.20° (Journal of Alloys and Compounds 367, 115, 2004; COD 1533514). The relaxed volume is 8.8% smaller. In the measured cell, the relaxed fractional coordinates put the farthest atom 0.32 Å from its measured place."], "notes_on_the_results": {"notes": ["Relaxed Tl₂TeI₆: space group P2_1/c, 18 atoms in the primitive cell, 36.59 Å³ per atom, 6.54 g/cm³", "Neighbours: Tl has 8 I at 3.36 to 3.69 Å [1 more I at 4.25 Å]. Te has 6 I (2 at 2.92 and 4 at 2.93 Å) [TeI₆ octahedron]. I1 has 1 Te at 2.92 Å and 2 Tl at 3.36 and 3.39 Å. I2 has 1 Te at 2.93 Å and 3 Tl (1 at 3.48, 1 at 3.49 and 1 at 3.69 Å). I3 has 1 Te at 2.93 Å and 3 Tl (1 at 3.41, 1 at 3.51 and 1 at 3.60 Å).", "DFT ends in this structure both from the starting structure and from a learned potential's guess.", "Formation energy: −0.329 eV per atom, from hcp Tl (space group P6_3/mmc), trigonal Te (space group P3_121) and solid I₂ (space group Cmce).", "Magnetism: no moments survive from a start with parallel spins.", "Band gap (LDA): 1.25 eV, indirect, from a point near k = (0.07, 0.22, −0.29) to the zone-boundary point k = (0.5, 0, 0). The least direct gap is 1.35 eV, at the zone-boundary point k = (0.5, 0, 0). Spin–orbit coupling, which is left out, may narrow this gap. In our tests on 202 insulators with thallium, pooled over methods from PBE and r²SCAN to hybrids and G₀W₀, it took 0.15 eV off the gap in the median, and up to 1.0. Here k is in the reciprocal axes of the conventional cell."]}, "run_times": {"this_calculation": ["LDA single point, 2 runs (18 atoms, 18 k-points, spin-polarised): 38 to 42 s each on 4 vCPUs (AMD EPYC).", "LDA relaxation, 2 runs (18 atoms): 9 s (60 k-points, 2 steps) and 12 s (18 k-points, 7 steps) on 16 vCPUs.", "LDA relaxation, 2 runs (18 atoms): 24 s (12 k-points, 4 steps) and 29 s (8 k-points, 5 steps) on 4 vCPUs (AMD EPYC).", "LDA single point with band energies, 2 runs (18 atoms, 18 k-points): 18 s (bands at 31 k-points) and 33 s (bands at 70 k-points) on 16 vCPUs (Intel Xeon).", "Together these used 28 vCPU-minutes."]}}